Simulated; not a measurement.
{"property": "capture of carriers at a defect's level", "host": "rutile SnO₂", "formula": "SnO2", "space_group": "P4_2/mnm", "defect": "Cu on a site of Sn", "symbol": "Cu_Sn", "level": "(0/-1)", "series": ["Capture at the levels of Cu_Sn in rutile SnO₂", "Capture at the (0/-1) level of Cu_Sn in rutile SnO₂, alone and with a neighbouring defect", "Capture at the (0/-1) level of defects on a site of Sn in rutile SnO₂", "Capture at the (0/-1) level of Cu on a cation's site, in several hosts"], "method": "Every value is calculated by DFT, and not measured, in our plane-wave PAW DFT code. Each is under its method's name: the screened hybrid HSE06; DD-r²SCAN, which is r²SCAN with a share of 1/ε∞ = 0.243 of unscreened exact exchange; the middle-range hybrid HISS; or plain r²SCAN, whose gap is too narrow. The cell has 120 sites, on r²SCAN's lattice, with one mean-value k-point and smooth cutoffs centred on 510 eV (HSE06 and HISS) and 540 eV (DD-r²SCAN and r²SCAN). Each charge's start came from a search of many sites, shapes and spins in r²SCAN and HSE06. HSE06 relaxed those starts. To find two states that a downhill path joins, one charge's structure is then given the other charge and relaxed. Each method relaxed both states at those spins, and followed each along the line through the minima, with closed shells kept unpolarised. Lower electronic states were searched for at both minima's structures, and not at the other points. The points take a looser SCF tolerance than the default, which moved a test's energy by under 0.2 meV. Where the carrier leaves its orbital on the defect, the difference of the two curves is extended as a straight line. Levels have Kumagai and Oba's correction (Phys. Rev. B 89, 195205), and count from that method's own band edges. The ions beyond the cell are added, as a second vibration that a point charge displaces, to the relaxation energies, Huang–Rhys factors, light, barriers and cross-sections. Cross-sections follow Alkauskas, Yan and Van de Walle (Phys. Rev. B 90, 075202), on each method's anharmonic curves. All take HSE06's electron–phonon coupling with the bands within 26 meV of the edge, uncorrected for the cell's charge, and a point charge's Sommerfeld factor at HSE06's harmonic mean mass. That analysis is by our own code. There is no spin–orbit coupling, dispersion term, vibrational entropy or narrowing of the gap by vibrations.", "lab_check": {"result": "This kind missed most of the marks that were set before it was compared with measurements. Only its levels passed. The figures are HSE06's, mostly for Si, Ge and GaN, and no gate oxide or silicon nitride was checked.", "levels": "Passed in HSE06 and DD-r²SCAN, and missed in the other two. 55 of 57 were found, and missed by 0.13 eV on average (10% of the gap), and by up to 0.67. DD-r²SCAN's missed by 0.13, HISS's by 0.18 and r²SCAN's by 0.28. Differences within a host missed by 0.14 eV, which is 90% of their mean size, though those over 0.2 eV had the right sign in 93% of pairs. The only three in oxides (Ga₂O₃ and ZnO) were all about 0.4 eV too shallow (34 to 71% of their depth). HSE06's gaps of GaN and AlN are 8% too narrow, and the other hybrids' 5 to 16% too wide. Oxides' gaps may be further off.", "relaxation_energies": "Missed. 20 were too large by 0.17 eV on average (53% of the measured mean), as an offset and not a factor, and the other hybrids' were larger still. In GaN about 0.07 eV of that comes from how the measured ones are defined. Changes within a host were good to 28%, and those over 0.1 eV had the right sign in 96% of pairs. Ten phonon energies were 37% too low, largely as they leave out the ions beyond the cell.", "light": "Missed. All 16 energies were too low, by 0.45 eV on average (17%; DD-r²SCAN's missed by 12% and HISS's by 11%) and by up to 1.3 in ZnO, though changes over 0.2 eV within a host all had the right sign. Ten widths in GaN were within 11% on average, but their order was unreliable.", "cross_sections": "Missed badly. 30 of 44 got a value. The 16 that release under three times their relaxation energy were off by a median factor of 10, and by up to 10⁵. The other 14 were off by a median factor of about 6,000, and by up to 10¹⁰ or more, nearly all too low, as were all 7 at attractive centres.", "barriers": "Missed. The cross-sections' own had a value for only 11, which missed by 0.02 eV on average, or as much as their size. Of the 16 classical barriers on the curves, 8 were under 0.1 eV, and the rest were 0.12 to 2.3 eV. So a high barrier or a small cross-section here doesn't show that the real capture is slow."}, "known_error": "A random sample, of 69 levels of 25 defects, was repeated in HSE06 in a cell about twice as large, at one k-point. In gaps over 2 eV the levels moved by 0.3% of the gap on average, the relaxation energies by 1.5% of their mean and the barriers by 5% of theirs. In narrower gaps those were 1.3%, 7% and 27%, the last mostly in a few cases. Cross-sections typically moved under twofold, but at worst by over 10⁵ (in Ge). By the later, fuller set of those repeats, about one in nine distances between the minima, and one in seven Huang–Rhys factors, moved by 10% or more. Searching 26 crossings in all coordinates changed their barriers by about 20% of their mean, and lowered 5 by over 0.1 eV. In a small cell, VASP's HSE06 repeated 172 sums of the two relaxation energies to 0.3% of their mean in the wider gaps, and to 0.5% in the narrower. In one more it ended in another electronic state, and was 55% higher. A barrier that rests on an extended curve is rough. Searching 47 defects again, with three times the random moves, found a state that was over 0.1 eV lower at 5 of their 154 stable charges (3%), all in oxides.", "definitions": "Q is the mass-weighted distance along the straight line from the higher charge's minimum (x = 0) to the lower's (x = 1). A charge's relaxation energy is its energy at the other's structure above its own minimum. Its phonon energy is from the cell's curvature along Q about that minimum, and its Huang–Rhys factor counts the phonons in its relaxation. A barrier on the curves is the least classical energy at which the two states meet, with the carrier at its band's edge. Tunnelling or a crossing off the line can make a real activation energy far lower, and a repulsive centre's field adds to it. Marcus's is (released − λ)²/4λ, for the mean relaxation energy λ, where the two are within twofold. A capture is inverted if it releases more than the final charge's relaxation energy. Light's energies are vertical ones, between the level and that band's edge. They're given where they lie in the gap and both charges keep the carrier on the defect, and don't show that it glows. A width is at half height, for a Gaussian. It takes one vibration along the line for all those in the cell, and so is narrower than they would give wherever soft and stiff ones both take part. A cross-section is for direct capture by many phonons alone, into one final structure, and is the coefficient over √(3kT/m), with the density-of-states mass. It leaves out capture through excited or hydrogen-like states, other vibrations, Auger capture and light, so a real one can be far larger. The carrier is taken to be in its band, though many oxides trap holes by themselves. A host's atom between the sites, with an empty site beside it, has sometimes just swung aside by about 1 Å, with its bonds whole. A small v is a vacancy.", "notes_with_values_in_HSE06_unless_they_name_another_method": ["Some of these results are doubtful; see the notes after them."], "band_gap_eV": {"HSE06": 2.86, "DD-r²SCAN": 3.99, "HISS": 4.05, "r²SCAN": 1.78}, "level_above_valence_band_eV": {"HSE06": 0.76, "DD-r²SCAN": 1.43, "HISS": 1.44, "r²SCAN": 0.19}, "distance_between_the_minima_u½Å": {"HSE06": 2.65, "DD-r²SCAN": 2.8, "HISS": 2.9, "r²SCAN": 0.69}, "longest_move_of_an_atom_Å": {"HSE06": 0.14, "DD-r²SCAN": 0.15, "HISS": 0.16, "r²SCAN": 0.02}, "part_of_each_relaxation_energy_from_ions_beyond_the_cell_eV": 0.28, "states": [{"charge": 0, "net_spin_μB": 3, "structure_in_HSE06": "One Cu lies on a 6-fold site of Sn, with 6 O at 1.92 to 2.08 Å.", "relaxation_is_a_rough_one_from_an_extended_curve_in": "HSE06 and r²SCAN", "relaxation_energy_eV": {"HSE06": 0.89, "DD-r²SCAN": 1.1, "HISS": 1.23, "r²SCAN": 0.33}, "phonon_energy_meV": {"HSE06": 29, "DD-r²SCAN": 30, "HISS": 30, "r²SCAN": 27}, "Huang_Rhys_factor": {"HSE06": 25.0, "DD-r²SCAN": 31.0, "HISS": 35.0, "r²SCAN": 5.4}}, {"charge": -1, "net_spin_μB": 2, "structure_in_HSE06": "One Cu lies on a 6-fold site of Sn, with 6 O at 2.02 Å.", "relaxation_energy_eV": {"HSE06": 1.11, "DD-r²SCAN": 1.21, "HISS": 1.26, "r²SCAN": 0.36}, "phonon_energy_meV": {"HSE06": 34, "DD-r²SCAN": 34, "HISS": 33, "r²SCAN": 37}, "Huang_Rhys_factor": {"HSE06": 28.0, "DD-r²SCAN": 31.0, "HISS": 33.0, "r²SCAN": 5.7}}], "electron_capture": {"reaction": "Cu_Sn(0) + e⁻ → Cu_Sn(-1)", "centre": "neutral", "energy_released_eV": {"HSE06": 2.1, "DD-r²SCAN": 2.56, "HISS": 2.61, "r²SCAN": 1.58}, "barrier_rests_on_an_extended_curve_in": "HISS", "Marcus's_barrier_eV": {"HSE06": 0.3, "DD-r²SCAN": 0.42, "HISS": 0.38, "r²SCAN": 1.11}, "emitted_light_eV": {"HSE06": 0.98, "DD-r²SCAN": 1.34, "HISS": 1.35, "r²SCAN": 1.22}, "its_width_at_0_K_eV": {"HSE06": 0.51, "DD-r²SCAN": 0.52, "HISS": 0.52, "r²SCAN": 0.38}, "absorbed_light_that_frees_the_carrier_eV": {"DD-r²SCAN": 3.66, "HISS": 3.84}, "doubts_on_the_cross_section": "The coupling along the line is very weak, as it is where symmetry forbids it, so other vibrations, or a band just past the edge, may carry the capture.", "direct_multiphonon_cross_section_at_300_K_cm²": {"HSE06": 5.1e-22, "DD-r²SCAN": 9.5e-24, "HISS": 6.1e-24, "r²SCAN": "under 1e-24"}, "its_range_among_the_hybrids_in_decades": 1.9, "in_HSE06": {"coupling_eV_per_u½Å": 0.0005, "coupling_taken_at": "Cu_Sn(0)", "Sommerfeld_factor_at_300_K": 1.0, "coefficient_at_300_K_cm³_per_s": 1.2e-14, "cross_section_cm²": {"150 K": 1.2e-22, "450 K": 1.6e-21}, "its_activation_energy_near_300_K_eV": 0.07}}, "hole_capture": {"reaction": "Cu_Sn(-1) + h⁺ → Cu_Sn(0)", "centre": "attractive", "energy_released_eV": {"HSE06": 0.76, "DD-r²SCAN": 1.43, "HISS": 1.44, "r²SCAN": 0.19}, "barrier_rests_on_an_extended_curve_in": "HSE06, DD-r²SCAN, HISS and r²SCAN", "barrier_on_the_curves_eV": {"HSE06": 0.01, "DD-r²SCAN": 0.02, "HISS": 0.01, "r²SCAN": 0.01}, "Marcus's_barrier_eV": {"HSE06": 0.01, "DD-r²SCAN": 0.02, "HISS": 0.01, "r²SCAN": 0.02}, "emitted_light_eV": {"DD-r²SCAN": 0.33, "HISS": 0.21}, "absorbed_light_that_frees_the_carrier_eV": {"HSE06": 1.88, "DD-r²SCAN": 2.64, "HISS": 2.7, "r²SCAN": 0.55}, "doubts_on_the_cross_section": "A value over 3.1e-14 cm² passes what s-wave scattering allows at 300 K, so it only shows that the capture is very fast.", "direct_multiphonon_cross_section_at_300_K_cm²": {"HSE06": 1.4e-12, "DD-r²SCAN": 9.4e-13, "HISS": 1.3e-12, "r²SCAN": 1.1e-13}, "its_range_among_the_hybrids_in_decades": 0.2, "in_HSE06": {"coupling_eV_per_u½Å": 0.073, "coupling_taken_at": "Cu_Sn(0)", "Sommerfeld_factor_at_300_K": 17.0, "coefficient_at_300_K_cm³_per_s": 1.4e-05, "cross_section_cm²": {"150 K": 3.1e-12, "450 K": 8.1e-13}, "its_activation_energy_near_300_K_eV": -0.03}}, "agreement_between_methods": {"the_level_lies": {"in the gap's lower half": "HSE06, DD-r²SCAN, HISS and r²SCAN"}, "the_lower_barrier_on_the_curves_is": {"the hole's": "HSE06, DD-r²SCAN, HISS and r²SCAN"}, "the_electron's_capture_is": {"inverted": "HSE06, DD-r²SCAN, HISS and r²SCAN"}, "the_hole's_capture_is": {"not inverted": "HSE06 and r²SCAN", "inverted": "DD-r²SCAN and HISS"}, "range_of_λ_among_the_hybrids_as_percent_of_its_mean": 21}, "atoms_in_HSE06": {"orbital_that_takes_the_carrier": "By Löwdin's projections at x = 0.5 and one k-point, which can make like atoms differ, it has 75% on O6 (mostly p), and 2% on the half of the atoms that is furthest from the defect.", "bonds_and_near_distances_that_change_most_Å_from_0_to_-1": ["Sn1–O6 2.218 → 2.043", "Sn2–O6 2.218 → 2.043", "O1–Cu1 1.923 → 2.020", "O8–Sn2 2.024 → 2.090", "Sn1–O7 2.024 → 2.090", "O6–Cu1 2.082 → 2.019"], "columns": "atom | place at x = 0, in Å from the defect's middle | move to x = 1, in Å | moments at x = 0 and 1, in μB | Bader charges likewise", "nearest_atoms": ["Cu1 | 0.00 0.00 0.00 | -0.10 -0.10 0.00 | 1.12 1.12 | 1.57 1.59", "O1 | 1.37 1.35 0.00 | -0.03 -0.03 0.00 | 0.15 0.11 | -1.21 -1.23", "O2 | 0.81 -0.99 1.55 | 0.00 -0.01 0.01 | 0.15 0.13 | -1.23 -1.24", "O3 | 0.81 -0.99 -1.55 | 0.00 -0.01 -0.01 | 0.15 0.13 | -1.23 -1.24", "O4 | -1.00 0.81 1.55 | -0.01 0.00 0.01 | 0.15 0.13 | -1.23 -1.24", "O5 | -1.00 0.81 -1.55 | -0.01 0.00 -0.01 | 0.15 0.13 | -1.23 -1.24", "O6 | -1.48 -1.47 0.00 | -0.05 -0.06 0.00 | 0.91 0.11 | -0.71 -1.23", "Sn1 | -2.52 -2.51 -1.66 | 0.07 0.07 0.07 | 0.01 0.00 | 2.62 2.62", "Sn2 | -2.52 -2.51 1.66 | 0.07 0.08 -0.07 | 0.01 0.00 | 2.62 2.62", "O7 | -3.42 -3.41 -3.23 | 0.02 0.03 0.05 | 0.00 0.00 | -1.32 -1.32", "O8 | -3.42 -3.41 3.23 | 0.02 0.03 -0.05 | 0.00 0.00 | -1.32 -1.32"]}, "curves_in_HSE06": {"columns": "x | Q in u½Å | the cell's energy in eV above its own minimum, of Cu_Sn(0) | of Cu_Sn(-1). Brackets mark a point that the curve leaves out, as one charge's electrons are changing their state there or before it, and a dash one that wasn't obtained.", "points": ["-1.99 | -5.28 | 2.594 | –", "-1.45 | -3.83 | 1.393 | (3.678)", "-0.94 | -2.48 | 0.593 | 2.770", "-0.45 | -1.20 | 0.140 | 1.656", "0.00 | 0.00 | 0.000 | 0.834", "0.25 | 0.66 | 0.043 | 0.485", "0.50 | 1.32 | 0.170 | 0.223", "0.75 | 1.99 | 0.357 | 0.058", "1.00 | 2.65 | (0.494) | 0.000", "1.39 | 3.69 | (0.711) | 0.156", "1.76 | 4.67 | (1.187) | 0.621", "2.12 | 5.62 | (1.984) | 1.423", "2.48 | 6.57 | – | 2.626"]}, "host_crystal": {"primitive_cell_Å": ["0.0000 0.0000 3.2007", "4.7596 0.0000 0.0000", "0.0000 4.7596 0.0000"], "supercell_matrix": [[-2, 2, -1], [2, -1, -2], [-2, -2, 1]], "nearest_image_Å": 12.4, "means_over_directions_in_r²SCAN": {"optical_permittivity": 4.12, "static_permittivity": 11.2, "mean_longitudinal_optical_phonon_meV": 79}, "masses_of_one_band_and_valley_in_HSE06": {"electron": {"density_of_states": 0.23, "harmonic_mean": 0.23}, "hole": {"density_of_states": 1.4, "harmonic_mean": 1.4}}}, "notes_on_the_results": {"notes_with_values_in_HSE06_unless_they_name_another_method": ["In the search for starts Cu_Sn(0) had another spin within 0.1 eV, so its spin is undecided.", "In DD-r²SCAN the carrier changes its orbital on the defect between the minima. The curves keep to one orbital, so barriers beyond that change are less sure."]}, "run_times": ["HSE06 relaxation and search for lower electronic states in our DFT code, 3 runs (120 atoms): 21 s each on one H100.", "HSE06 in our DFT code: both charges' relaxations, the points of both curves, and the searches for lower electronic states (120 atoms): 163 s on one H100.", "HSE06 relaxation of the perfect supercell, and band edges in the primitive cell, in our DFT code (120 atoms): 16 s on one H200.", "HSE06 electron–phonon couplings with the band edges in our DFT code (120 atoms): 125 s on one H100.", "DD-r²SCAN in our DFT code: both charges' relaxations, the points of both curves, and the searches for lower electronic states (120 atoms): 226 s on one H100.", "DD-r²SCAN relaxation of the perfect supercell, and band edges in the primitive cell, in our DFT code (120 atoms): 12 s on one H200.", "HISS in our DFT code: both charges' relaxations, the points of both curves, and the searches for lower electronic states (120 atoms): 196 s on one H100.", "HISS relaxation of the perfect supercell, and band edges in the primitive cell, in our DFT code (120 atoms): 22 s on one H200.", "r²SCAN in our DFT code: both charges' relaxations, the points of both curves, and the searches for lower electronic states (120 atoms): 603 s on 32 vCPUs (AMD EPYC 9755).", "r²SCAN relaxation of the perfect supercell, and band edges in the primitive cell, in our DFT code (120 atoms): 14 s on 32 vCPUs (Intel Xeon)."]}